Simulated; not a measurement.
{"formula": "Mg4Pd5Cu", "space_group": "P4/mmm", "property": "optical response and colour of a metal", "method": {"name": "r²SCAN", "program": "dft", "known_error": "In our tests on 21 metals, its reflectance near 633 nm missed the measured one by 4 percentage points in the median, but by 19 to 28 in copper, TiN and AuAl₂, and in an earlier test by 38 in VN."}, "notes": ["The spectrum is that of independent particles, without local fields or spin–orbit coupling. The free electrons' damping isn't calculated, but taken as 0.1 eV. The transitions between bands are smeared by 0.1 eV, and their lifetimes, which would smooth peaks and dips, are left out.", "A reflectance is a flat surface's at normal incidence, and the colour is that of its mirror reflection in daylight. They and ε are means over polarisations. The film is free-standing and has that mean ε, and the sunlight is AM1.5G. The sphere is far smaller than the wavelength, and a value for a range is a mean over photon energy.", "The lowest plasmon is taken as the first energy at which ε₁ rises through zero with an ε₂ under 2, or under 5 if that zero is sharp. The strongest peak of energy loss can lie far higher. Over 8 eV ε₁ often grazes zero, so the plasmon can be many eV wide, and another zero could have counted. Its energy hasn't been tested against measurement."], "values": {"unscreened_plasma_energy_of_free_electrons_eV": 5.68, "least_unscreened_plasma_energy_over_polarisations_eV": 4.43, "polarisation_of_plasmon_and_onset": "across c", "lowest_plasmon_eV": 12.88, "interband_onset_eV": null, "reflectance_percent": {"450 nm": 55, "550 nm": 61, "633 nm": 69, "650 nm": 70}, "permittivity_at_633_nm": {"ε1": -11, "ε2": 11}, "interband_ε2": {"0.5 eV": 69, "0.75 eV": 36, "1 eV": 22, "1.25 eV": 17, "1.5 eV": 15, "2 eV": 10, "3 eV": 7.3, "5 eV": 4.4}, "plasmonic_quality_−ε1/ε2_at_633_nm": 0.99, "colour_CIELAB": {"L*": 83, "a*": 3, "b*": 7, "C*": 7}, "sunlight_absorbed_by_an_opaque_piece_percent": 29, "daylight_through_a_10_nm_film_percent": 37, "width_of_hyperbolic_range_eV": 0.0, "absorption_of_a_small_sphere_in_water_um2_per_um3": {"400 to 700 nm": 27, "700 to 1350 nm": 4.1}, "mean_interband_ε2_from_800_to_2500_nm": 28}, "structure": {"cell": {"a": 3.161, "c": 15.132}, "sites": [["Mg", "2g", 0, 0, 0.1029], ["Mg", "2g", 0, 0, 0.3098], ["Pd", "1c", 0.5, 0.5, 0], ["Pd", "2h", 0.5, 0.5, 0.2049], ["Pd", "2h", 0.5, 0.5, 0.4082], ["Cu", "1b", 0, 0, 0.5]], "relaxed_in": "r²SCAN", "starting_structure": "a calculated one from the Alexandria database"}, "ground_state": {"method": "r²SCAN", "program": "dft", "energy_above_hull_meV_per_atom": 8, "magnetic_order": "none"}, "notes_on_the_results": {"notes": ["The free electrons' plasma energy is 5.68 eV (6.2 across c and 4.4 along c). The plasmon is given for light polarised across c, where the crystal conducts best. That polarisation's ε₁ first rises through zero at 6.97 eV, but with an ε₂ of 2.3 that is too damped to count as a plasmon. With such a loss a zero counts only if its width is under a fifth of its energy, and this one's width is 3.96 eV. The lowest zero that is sharp, or has little loss, is the plasmon at 12.88 eV.", "For light polarised across c, the ε₂ of the transitions between bands is already over 1 at 0.3 eV, the lowest energy that is looked at, so no onset is given. A clear window, in which it stays under 1 just above the plasmon, is looked for only where the plasmon lies under 5 eV.", "The absorption of a small sphere of it in water has no strong, clear peak between 0.5 and 5 eV, but rises to 104 μm² per μm³ by 5 eV. The sphere's plasmon needs ε₁ near −3.5 and a small ε₂.", "From 6.76 eV to 6.97 eV, ε₁ is negative for one polarisation and positive for another. But to count as hyperbolic it has to be larger in size than ε₂ in both, and no such range is 0.05 eV wide. Within that stretch it comes nearest at 6.84 eV, where ε is −0.13 + 2.4i across c and 0.12 + 2.2i along c."]}, "run_times": {"this_property": ["r²SCAN single point with independent-particle optics (10 atoms, 392 k-points, 149 bands, k·p interpolation between the k-points): 2.1 min on 4 vCPUs (AMD EPYC)."]}}